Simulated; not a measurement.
{"formula": "TmPtP", "space_group": "P-6m2", "property": "surface energy and work function", "of": {"face": "(0 0 0 1)", "termination": "half a plane of Tm, with PtP at 1.91 Å beneath it as cut"}, "method": {"name": "r²SCAN on a slab", "program": "our DFT code", "known_error": "In our r²SCAN tests, work functions were 0.2 eV too low on average and up to 0.7 (37 faces of 16 crystals), and five elements' mean surface energies within 21% of measurement; compounds' are untested."}, "notes": ["The surface stress is rough: in our test on one face of a metal, it went from 0.8 to 1.9 N/m with the mesh and the thickness.", "The cut leaves half of one plane on each side, and a face that ends in a whole plane can have very different values.", "The cut breaks 20.8 Tm–P (3.03 Å) and 20.8 Tm–Pt (3.03 Å) bonds per nm², for the two new faces together.", "The slab is bare and stoichiometric. A learned potential (PET-OMat) chose its cut and starting positions, from which r²SCAN relaxed it. A reconstruction may have been missed, and no other thickness was tried.", "The values leave out spin–orbit coupling.", "The remaining notes are on the crystal's structure and ground state.", "Tm is calculated as trivalent, with its 4f electrons held in the core, so their moment and levels are left out. Its PAW file is pslibrary's, regenerated with an added f projector that was set by agreement with VASP.", "The ground state's values with spin–orbit coupling are our DFT code's without it, plus the changes that VASP finds in r²SCAN, since our DFT code can't add it with our PAW files that hold 4f electrons in the core."], "caution": "The crystal's structure or ground state is in some doubt; see the notes after the results.", "structure": {"cell": {"a": 4.078, "c": 3.818}, "sites": [["Tm", "1a", 0, 0, 0], ["Pt", "1d", "1/3", "2/3", 0.5], ["P", "1f", "2/3", "1/3", 0.5]], "relaxed_in": "r²SCAN", "starting_structure": "a calculated one from the Materials Project", "slab": {"atoms": 24, "thickness_A": 15.3, "surface_cell": {"a": 4.08, "b": 7.06, "gamma": 90.0}}}, "values": {"surface_energy_J_per_m2": 1.71, "work_function_eV": 2.42, "tensile_surface_stress_averaged_over_directions_N_per_m": -0.9, "outer_atoms_move_out_from_slab_middle_A": {"Tm": -0.43}}, "ground_state": {"method": "r²SCAN", "program": "our DFT code", "energy_above_hull_meV_per_atom": 0, "magnetic_order_without_4f_moments": "none"}, "notes_on_the_results": {"notes": ["The remaining notes are on the crystal's structure and ground state.", "Only estimates put some other structures of this formula higher, so one may still be lower. They rest partly on a stored DFT result in VASP's r²SCAN, shifted by a fit to the scale of our DFT code's r²SCAN, and partly on a structure that a learned potential relaxed, and DFT didn't."]}, "run_times": {"this_property": ["The learned potential PET-OMat, first guess at the structure, which DFT may not use (3 atoms): 6 s on 4 vCPUs (AMD EPYC).", "The learned potential PET-OMat, screening and relaxations of candidate slabs, 3 runs (at most 112 atoms): from 19 s (1 face) to 80 s (12 faces) on 16 vCPUs (AMD EPYC), summing to 2.2 min.", "Our DFT code, r²SCAN relaxation in a fixed cell, 3 runs (cell with vacuum): from 41 s (24 atoms, 49 k-points, 5 steps) to 99 s (24 atoms, 54 k-points, 7 steps) on 16 vCPUs (Intel Xeon), summing to 3.2 min.", "Our DFT code, r²SCAN single point, 5 runs: from 16 s (6 atoms, 1,904 k-points) to 86 s (24 atoms, 100 k-points, cell with vacuum) on 16 vCPUs (Intel Xeon), summing to 4.6 min.", "Our DFT code, r²SCAN single point (3 atoms, 4,900 k-points): 2.9 min on 4 vCPUs (AMD EPYC).", "Together these used 2.9 vCPU-hours.", "These runs were for 3 cuts of its faces together."]}}